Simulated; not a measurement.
{"formula": "Tl2Te2O5", "space_group": "P2_1/c", "property": "Bader charges", "method": {"name": "r²SCAN+rVV10, with Bader's analysis of the density", "program": "our DFT code", "known_error": "In our tests on over 100 crystals, our DFT code's and VASP's mean charges of an element differed by 0.01 e in the median, and by about 0.3 e at most, in perchlorates, where our DFT code's match a calculation with all the electrons."}, "notes": ["A Bader charge is not an oxidation state: in a salt it's usually smaller, and in an alloy it also counts how the atoms share the space.", "Our own script averages the atoms' charges, and gives any maximum of the density on a bond between two like atoms of a non-metal or metalloid to those atoms.", "The values leave out spin–orbit coupling.", "The remaining notes are on the crystal's structure and ground state.", "The gap in r²SCAN+rVV10 is typically 20 to 30% too narrow, by our tests.", "With spin–orbit coupling a gap in r²SCAN+rVV10 is usually too narrow, so it needn't be nearer the real one than the gap without."], "caution": "The crystal's structure or ground state is in some doubt; see the notes after the results.", "structure": {"cell": {"a": 7.089, "b": 12.042, "c": 8.392, "beta": 115.87}, "sites": [["Tl", "4e", 0.009, 0.2125, 0.2773], ["Tl", "4e", 0.273, 0.5544, 0.0121], ["Te", "4e", 0.2823, 0.0297, 0.0036], ["Te", "4e", 0.4443, 0.2044, 0.7111], ["O", "4e", 0.2197, 0.173, 0.0956], ["O", "4e", 0.2272, 0.1274, 0.7376], ["O", "4e", 0.3814, 0.1548, 0.4811], ["O", "4e", 0.3764, 0.5462, 0.729], ["O", "4e", 0.4445, 0.5937, 0.4263]], "relaxed_in": "r²SCAN+rVV10", "starting_structure": "a calculated one from the Materials Project"}, "values": {"mean_charges_e": {"Tl": 0.73, "Te": 2.34, "O": -1.23}, "mean_basin_volumes_Å3": {"Tl": 28.6, "Te": 17.8, "O": 13.7}}, "ground_state": {"method": "r²SCAN+rVV10", "program": "our DFT code", "energy_above_hull_meV_per_atom": 0, "magnetic_order": "none"}, "notes_on_the_results": {"notes": ["The remaining notes are on the crystal's structure and ground state.", "The ground state's band edges weren't searched for again with spin–orbit coupling, so its gap with that may be too wide."]}, "run_times": {"this_property": ["Our DFT code, r²SCAN+rVV10 single point with Bader charges (36 atoms, 72 k-points): 42 s on 16 vCPUs (AMD EPYC)."]}}